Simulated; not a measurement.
{"formula": "SrMgAg2Ga", "space_group": "Imm2", "property": "optical response and colour of a metal", "method": {"name": "r²SCAN", "program": "dft", "known_error": "In our tests on 21 metals, its reflectance near 633 nm missed the measured one by 4 percentage points in the median, but by 19 to 28 in copper, TiN and AuAl₂, and in an earlier test by 38 in VN."}, "notes": ["The spectrum is that of independent particles, without local fields or spin–orbit coupling. The free electrons' damping isn't calculated, but taken as 0.1 eV. The transitions between bands are smeared by 0.1 eV, and their lifetimes, which would smooth peaks and dips, are left out.", "A reflectance is a flat surface's at normal incidence, and the colour is that of its mirror reflection in daylight. They and ε are means over polarisations. The film is free-standing and has that mean ε, and the sunlight is AM1.5G. The sphere is far smaller than the wavelength, and a value for a range is a mean over photon energy.", "r²SCAN puts the filled d bands of Ag too high, so any transitions from them begin too low, in a true metal by some tenths of an eV.", "The lowest plasmon is taken as the first energy at which ε₁ rises through zero with an ε₂ under 2, or under 5 if that zero is sharp. The strongest peak of energy loss can lie far higher. Over 8 eV ε₁ often grazes zero, so the plasmon can be many eV wide, and another zero could have counted. Its energy hasn't been tested against measurement."], "values": {"unscreened_plasma_energy_of_free_electrons_eV": 5.47, "least_unscreened_plasma_energy_over_polarisations_eV": 4.85, "polarisation_of_plasmon_and_onset": "along c", "lowest_plasmon_eV": 9.05, "interband_onset_eV": null, "reflectance_percent": {"450 nm": 63, "550 nm": 71, "633 nm": 74, "650 nm": 75}, "permittivity_at_633_nm": {"ε1": -14, "ε2": 11}, "interband_ε2": {"0.5 eV": 66, "0.75 eV": 26, "1 eV": 30, "1.25 eV": 23, "1.5 eV": 22, "2 eV": 10, "3 eV": 4.9, "5 eV": 4.0}, "plasmonic_quality_−ε1/ε2_at_633_nm": 1.2, "colour_CIELAB": {"L*": 88, "a*": -1, "b*": 7, "C*": 7}, "sunlight_absorbed_by_an_opaque_piece_percent": 28, "daylight_through_a_10_nm_film_percent": 38, "width_of_hyperbolic_range_eV": 0.0, "absorption_of_a_small_sphere_in_water_um2_per_um3": {"400 to 700 nm": 28, "700 to 1350 nm": 4.4}, "mean_interband_ε2_from_800_to_2500_nm": 29}, "structure": {"cell": {"a": 4.221, "b": 4.536, "c": 12.083}, "sites": [["Sr", "2a", 0, 0, 0], ["Mg", "2b", 0, 0.5, 0.2537], ["Ag", "2a", 0, 0, 0.6043], ["Ag", "2b", 0, 0.5, 0.7545], ["Ga", "2a", 0, 0, 0.3874]], "relaxed_in": "r²SCAN", "starting_structure": "a calculated one from the Alexandria database"}, "ground_state": {"method": "r²SCAN", "program": "dft", "energy_above_hull_meV_per_atom": 82, "magnetic_order": "none"}, "notes_on_the_results": {"notes": ["The free electrons' plasma energy is 5.47 eV (5.7 along a, 4.8 along b and 5.9 along c). The plasmon is given for light polarised along c, where the crystal conducts best. With the transitions between bands, the lowest plasmon lies at 9.05 eV, where that polarisation's ε₁ rises through zero and ε₂, with the free electrons' part, is 1.0.", "For light polarised along c, the ε₂ of the transitions between bands is already over 1 at 0.3 eV, the lowest energy that is looked at, so no onset is given. A clear window, in which it stays under 1 just above the plasmon, is looked for only where the plasmon lies under 5 eV.", "At 633 nm, by axis, ε is −15 + 10i along a, −8.6 + 16i along b and −18 + 7.2i along c. Depending on the polarisation, it reflects 76% along a, 63% along b and 85% along c, a contrast of 22 points.", "Between 0.5 and 5 eV, a small sphere of it in water absorbs with its most prominent peak at 3.72 eV, where its cross-section for each volume is 104 μm² per μm³ and ε is −3.4 + 3.2i for the polarisation that absorbs most. The sphere's plasmon needs ε₁ near −3.5 and a small ε₂."]}, "run_times": {"this_property": ["r²SCAN single point with independent-particle optics (5 atoms, 480 k-points, 240-point k-mesh for the optics, 75 bands, k·p interpolation between the k-points): 63 s on 4 vCPUs (AMD EPYC)."]}}